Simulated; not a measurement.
{"formula": "Sc2TiAl3", "space_group": "Imma", "property": "electric field gradients and quadrupole couplings", "method": {"name": "r²SCAN", "program": "dft", "known_error": "In our tests on 74 crystals, none a known magnet or with a U, 83 quadrupole couplings lay typically 10% from the measured ones, but small ones can be far off, and in four salts with nearly degenerate d orbitals Fe's Mössbauer splittings were mostly 1.6 to 3 times too large."}, "notes": ["The gradients are for atoms at rest. Vzz is the tensor's principal value of largest size. A coupling is the size of eQVzz/h, for the isotope's tabulated quadrupole moment Q (Stone, IAEA, INDC(NDS)-0833, 2021). A site's number counts its element's sites in the structure's order.", "The remaining notes are on the crystal's structure and ground state.", "r²SCAN can give a metal moments that are too large, or that the real one lacks, and can choose the wrong order."], "caution": "Some of these results are doubtful; see the notes after them.", "structure": {"cell": {"a": 4.769, "b": 6.383, "c": 14.336}, "sites": [["Sc", "4e", 0, 0.25, 0.1687], ["Sc", "4e", 0, 0.25, 0.4949], ["Ti", "4e", 0, 0.25, 0.8382], ["Al", "4a", 0, 0, 0], ["Al", "8h", 0, 0.0282, 0.6705]], "relaxed_in": "r²SCAN", "starting_structure": "a calculated one from the Alexandria database"}, "values": {"sites": {"Sc1": {"Vzz_1e21_V_per_m2": -1.36, "asymmetry": 0.91, "isotope": "45Sc", "quadrupole_coupling_size_MHz": 7.21, "highest_NQR_line_MHz": 1.41}, "Sc2": {"Vzz_1e21_V_per_m2": -0.22, "asymmetry": 0.86, "isotope": "45Sc", "quadrupole_coupling_size_MHz": 1.15, "highest_NQR_line_MHz": 0.228}, "Ti": {"Vzz_1e21_V_per_m2": -0.76, "asymmetry": 0.53, "isotope": "49Ti", "quadrupole_coupling_size_MHz": 4.53, "highest_NQR_line_MHz": 0.942}, "Al1": {"Vzz_1e21_V_per_m2": -0.48, "asymmetry": 0.02, "isotope": "27Al", "quadrupole_coupling_size_MHz": 1.69, "highest_NQR_line_MHz": 0.506}, "Al2": {"Vzz_1e21_V_per_m2": 0.3, "asymmetry": 0.05, "isotope": "27Al", "quadrupole_coupling_size_MHz": 1.06, "highest_NQR_line_MHz": 0.318}}}, "ground_state": {"method": "r²SCAN", "program": "dft", "energy_above_hull_meV_per_atom": 69, "magnetic_order": "antiferromagnetic"}, "notes_on_the_results": {"notes": ["By Löwdin's projections, Al1's p orbital along the axis of Vzz holds 0.85 electrons, and the two across it 0.83 each on average; Al2's p orbital along the axis of Vzz holds 0.83 electrons, and the two across it 0.83 each on average. These counts move charge from anions to cations, so they compare only between sites with like neighbours, and to about 0.03 electron. In our tests an imbalance of under 0.2 electron followed the gradient poorly.", "At Sc1, Sc2 and Ti, a coarser mesh of k-points may change the gradient by up to a quarter, or by 0.04 × 10²¹ V/m² where it is small.", "The gradients are those of the magnetic state, whose order, uneven filling of the orbitals or slight distortion can give a site a gradient or an asymmetry that the structure's symmetry forbids. Where it makes a site's atoms differ, the largest is given. Vzz runs from −0.48 to −0.38 at Al1 and from +0.28 to +0.30 at Al2. An NQR line leaves out the hyperfine field of that order, which would split it.", "Where the asymmetry is near 1, Vzz's sign and axis say little."]}, "run_times": {"this_property": ["r²SCAN single point with electric field gradients, 2 runs (24 atoms, spin-polarised): 2.8 min (288 k-points) and 3.9 min (432 k-points) on 16 vCPUs (Intel Xeon).", "r²SCAN single point (24 atoms, 288 k-points, spin-polarised): 2.8 min on 16 vCPUs (Intel Xeon).", "Together these used 2.5 vCPU-hours."]}}